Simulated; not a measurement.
{"formula": "Mg2Ga2Se3S2", "space_group": "P-3m1", "property": "effective masses", "method": {"name": "r²SCAN+rVV10 without spin–orbit coupling or phonons, as the bare bands' conductivity masses, averaged over each edge's carriers at 300 K", "program": "The DFT code and BoltzTraP2 26.3.1", "known_error": "In our tests against HSE06 with spin–orbit coupling, r²SCAN's mean masses were 8% off for the electrons of 12 semiconductors and 13% off for the holes of nine, which were mostly too light."}, "notes": ["A carrier's mass is the harmonic mean over directions.", "The distance to the next band is the least at one k-point, among the states within 0.1 eV of the edge.", "Spin–orbit coupling splits a degenerate valence top, and can make the holes' density-of-states mass lighter.", "Values are capped at 50 mₑ. A heavier mass is only rough, and the interpolation's noise can make it far too light.", "The remaining notes are on the crystal's structure and ground state.", "The gap in r²SCAN+rVV10 is typically 20 to 30% too narrow, by our tests."], "values": {"electron_mass_mₑ": 0.18, "electron_masses_by_direction_mₑ": {"in the ab plane": 0.15, "along c": 0.38}, "electron_density_of_states_mass_mₑ": 0.19, "effective_density_of_conduction_states_at_300_K_per_cm3": 2.1e+18, "conduction_bottom_at": "Γ", "distance_to_the_next_conduction_band_eV": 0.5, "hole_mass_mₑ": 1.4, "hole_masses_by_direction_mₑ": {"in the ab plane": 0.95, "along c": "over 50"}, "hole_density_of_states_mass_mₑ": 3.0, "effective_density_of_valence_states_at_300_K_per_cm3": 1.3e+20, "valence_top_at": "Γ", "distance_to_the_next_valence_band_eV": 0.0}, "structure": {"cell": {"a": 3.82, "c": 15.666}, "sites": [["Mg", "2d", "1/3", "2/3", 0.1025], ["Ga", "2d", "1/3", "2/3", 0.6757], ["Se", "1a", 0, 0, 0], ["Se", "2d", "1/3", "2/3", 0.3948], ["S", "2d", "1/3", "2/3", 0.8153]], "relaxed_in": "r²SCAN+rVV10", "starting_structure": "a calculated one, made by putting other elements into a structure from the Materials Project or the Crystallography Open Database and relaxing it with the learned potential PET-OMat"}, "ground_state": {"method": "r²SCAN+rVV10", "program": "dft", "energy_above_hull_meV_per_atom": 4, "magnetic_order": "none"}, "notes_on_the_results": {"notes": ["Holes, whose edge lies at Γ: 0.95 mₑ in the ab plane and 1700 along c, with a harmonic mean of 1.42. Their density-of-states mass, with all bands and valleys, is 2.99 mₑ. Two bands meet at the edge."]}, "run_times": {"this_property": ["r²SCAN+rVV10 single point with band energies, 2 runs (9 atoms, 72 k-points): 7 s (bands at 1 k-point) and 10 s (bands at 38 k-points) on 4 vCPUs (AMD EPYC).", "r²SCAN+rVV10 single point with band energies, 5 runs (9 atoms, 72 k-points): from 7 s (bands at 116 k-points) to 9 s (bands at 320 k-points) on 16 vCPUs (AMD EPYC), summing to 41 s.", "BoltzTraP2, band interpolation and Boltzmann transport (9 atoms, 3 bands, 351 irreducible k-points): 15 s on 4 vCPUs (AMD EPYC).", "Together these used 13 vCPU-minutes."]}}